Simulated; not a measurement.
{"formula": "Ti6RuSn2", "space_group": "P-62m", "property": "a calculation that gave no result", "of": {"calculation": "magnetocrystalline anisotropy", "settings": {"functional": "r2SCAN", "self-consistent": false}}, "method": {"name": "magnetocrystalline anisotropy, for the crystal as relaxed in r²SCAN", "program": "dft"}, "caution": "The crystal's structure or ground state is in some doubt; see the notes after the results.", "structure": {"cell": {"a": 7.652, "c": 3.172}, "sites": [["Ti", "3f", 0.3825, 0, 0], ["Ti", "3g", 0.7457, 0, 0.5], ["Ru", "1a", 0, 0, 0], ["Sn", "2d", "1/3", "2/3", 0.5]], "relaxed_in": "r²SCAN", "starting_structure": "a calculated one from the Alexandria database"}, "ground_state": {"method": "r²SCAN", "program": "dft", "energy_above_hull_meV_per_atom": 104, "magnetic_order": "antiferromagnetic"}, "notes_on_the_results": {"notes": ["The anisotropy is not settled, since the spins' response to spin–orbit coupling could not be solved.", "The remaining notes are on the crystal's structure and ground state.", "Only some starts reach its moments, and DFT often gives such a metal moments that the real one lacks, so this one's may not be real."]}, "run_times": {"this_calculation": ["r²SCAN single point with force-theorem magnetic anisotropy, stopped by an error (18 atoms, 135 k-points, spin-polarised): 6.4 min on 16 vCPUs (Intel Xeon)."]}}